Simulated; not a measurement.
{"formula": "KAgTiBr6", "space_group": "P-31c", "property": "orbital make-up of the electronic states", "method": {"name": "r²SCAN+rVV10, with Löwdin's projections of the states", "program": "our DFT code", "known_error": "In our tests on 61 crystals, our DFT code and VASP agreed within 0.05 eV on a centre and 1 point on a share nine times in ten, but another choice of orbitals often changes a share by 10 to 60% of itself, and typically moves a centre by 0.1 eV, or by 0.3 for an early metal's d and 0.7 for a metal's p."}, "notes": ["Our DFT code projects the states on free atoms' orbitals, made orthogonal by Löwdin's method, and our own script averages over energy, so counts and shares are approximate.", "A shell's centre is the mean energy of the middle 80% of its filled states, over all its element's atoms, and its marks are the means around their 10% and 90% points. Its count includes its share of the bonds, so a formally empty shell has one too.", "Energies are from the valence-band top, and states are counted down to −12 eV, or −17 for K 3p, Ti 3d and Br 4p. A shell may have gaps between its marks, so its centre is a mean and needn't be a level. Weight in a distant band can pull a mark far out, and the centre too.", "The shares of the highest filled and the lowest empty state are means over any states that are degenerate with them. Those within 0.3 eV can differ, since a flatter band nearby can outweigh that state.", "The rest of the states lies in shells that aren't named, such as most elements' outer s, or in no orbital, as between the atoms. Most metals' empty p shells aren't projected on, so their neighbours' counts and shares take in part of that weight.", "These states are calculated without spin–orbit coupling, which would split Br 4p.", "The remaining notes are on the crystal's structure and ground state.", "r²SCAN+rVV10 puts Cu's and Ag's filled d levels too high, so such a compound's gap is typically 1 to 2 eV too narrow, and can close."], "structure": {"cell": {"a": 7.085, "c": 13.074}, "sites": [["K", "2b", 0, 0, 0], ["Ag", "2c", "1/3", "2/3", 0.25], ["Ti", "2d", "2/3", "1/3", 0.25], ["Br", "12i", 0.0339, 0.3906, 0.6374]], "relaxed_in": "r²SCAN+rVV10", "starting_structure": "a calculated one from the Alexandria database"}, "values": {"filled_shells": {"K 3p": {"electrons_per_atom": 6.0, "centre_eV": -12.65, "lower_mark_eV": -12.7, "upper_mark_eV": -12.6}, "Ag 4d": {"electrons_per_atom": 9.9, "centre_eV": -1.95, "lower_mark_eV": -3.4, "upper_mark_eV": -0.3}, "Ti 3d": {"electrons_per_atom": 2.5, "centre_eV": null, "lower_mark_eV": null, "upper_mark_eV": -1.6}, "Br 4p": {"electrons_per_atom": 5.4, "centre_eV": -2.27, "lower_mark_eV": -3.7, "upper_mark_eV": -0.7}}, "shares_within_0.3_eV_of_the_valence_band_top_percent": {"Br 4p": 62, "Ag 4d": 35, "Ti 3d": 2, "the rest": 1}, "shares_within_0.3_eV_of_the_conduction_band_bottom_percent": {"Ti 3d": 81, "Br 4p": 16, "the rest": 3}, "shares_of_the_highest_filled_state_percent": {"Br 4p": 63, "Ag 4d": 33, "Ti 3d": 2, "the rest": 1}, "shares_of_the_lowest_empty_state_percent": {"Ti 3d": 85, "Br 4p": 10, "the rest": 5}}, "ground_state": {"method": "r²SCAN+rVV10", "program": "our DFT code", "energy_above_hull_meV_per_atom": 57, "magnetic_order": "none"}, "notes_on_the_results": {"notes": ["Part of Ti 3d lies far down, among the s bands, which pull its lower mark down to −6.7 eV, and can pull its centre too, which comes out at −3.05 eV, so neither is given as a value.", "The highest energy at which K 3p holds most of the states is −12.62 eV, and the next band begins 8.30 eV above that."]}, "run_times": {"this_property": ["Our DFT code, r²SCAN+rVV10 single point with density of states (18 atoms, 48 k-points, 405-point k-mesh for the density of states): 18 s on 16 vCPUs (AMD EPYC)."]}}